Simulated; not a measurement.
{"material": "amorphous Ge₄₃Te₅₇", "family": "infrared chalcogenide glasses", "design": {"base": "Te", "second": "Ge", "second_percent": 43, "third": null, "third_percent": 0, "fourth": null, "fourth_percent": 0}, "nominal_atomic_percent": {"Ge": 43.0, "Te": 57.0}, "method": "A learned potential (a NEP) cooled 6 melts of about 100 atoms (starting temperature 1200 K) at 0.7 to 6.3 K/ps, under 0.3 GPa, and another, PET-MAD, annealed them. r²SCAN+rVV10 then relaxed each glass's atoms and volume at 0 K. The melts were cooled under a load, which was chosen to bring six trial glasses near their measured densities. So fast a quench leaves more disorder than a real glass has, and the composition may really crystallise or unmix. VASP then calculated the cells in r²SCAN+rVV10 at one k-point, without spin. A cell counts as relaxed if no force is over 0.15 eV/Å. A learned potential proposes how the ions follow a strain or a field, and directions in which it slides are pinned. That can leave one cell's modulus a fifth too high. The moduli are Voigt's averages, an upper bound. Neighbours are counted within 0.4 Å of the sum of their covalent radii but not across four-membered rings, and their means are over the atoms. The mean bond length averages each kind of bond's median. The formation energy is from the elements' crystals and molecules, whose runs had their own cutoff and k-meshes, with no correction. The electrons' responses are plain r²SCAN's. The spectrum is of independent electrons on a finer mesh, with the empty bands raised by HSE06's shift. Tauc's line is fitted where α is 100,000 to 400,000 per cm. The index is at 1550 nm, from that spectrum alone. The index leaves out the defects' absorption, below the Tauc gap or under 0.25 eV in r²SCAN. A nearly gapless cell's index can be a fifth from the others'.", "check_against_measurements": {"summary": "Against measurements on chalcogenide films and glasses, this method's mean error, and its root-mean-square error in a change, were: density 3% low and 4% (32 cases, and 1 with no value); Young's modulus 14% low and 20% (32 cases); index 7% high and 11% (18 cases); dielectric constant κ 4% high and 24% (8 cases, and 2 with no value); Tauc gap 22% low and 29% (27 cases). Over amorphous materials of all sorts, they were 1% high and 2% for 50 bond lengths, and 1% high and 13% for 53 coordination numbers. Between like materials the Tauc gap did no better than predicting no change. There were too few cases to judge dielectric constant κ. No formation energy or thermal conductivity was compared.", "properties": {"density": {"bar": "met", "least_change_taken_as_resolved": "10%"}, "Young's modulus": {"bar": "missed, with an error in a change of 20%, against a bar of 13% and 44% for predicting no change", "least_change_taken_as_resolved": "22%"}, "refractive index": {"bar": "missed, with an error in a change of 11%, against a bar of 3.5% and 22% for predicting no change", "least_change_taken_as_resolved": "13%"}, "mean bond length": {"bar": "missed, with an error in a change of 2.7% among films, against a bar of 2% and 22% for predicting no change", "least_change_taken_as_resolved": "4%"}, "mean coordination number": {"bar": "missed, with an error in a change of 13% (15% among films), against a bar of 10% and 69% for predicting no change", "least_change_taken_as_resolved": "17%"}}, "failed": {"Tauc gap, between like materials": "an error in a change of 29%, against a bar of 9% and 24% for predicting no change"}}, "remarks": ["Tauc's line is fitted to the cells' mean r²SCAN spectrum of independent electrons, raised by that much, where α is 100,000 to 400,000 cm⁻¹."], "density_g_per_cm3": {"mean": 5.48, "standard_error": 0.021, "cells": 4}, "youngs_modulus_gpa": {"mean": 26.729, "standard_error": 0.894, "cells": 4}, "refractive_index": {"mean": 4.724, "standard_error": 0.039, "cells": 3}, "tauc_gap_ev": {"mean": 0.378, "standard_error": 0.101, "cells": 3}, "mean_coordination": {"mean": 2.89, "standard_error": 0.029, "cells": 4}, "mean_bond_length_angstrom": {"mean": 2.71, "standard_error": 0.006, "cells": 4}, "formation_energy_ev_per_atom": {"mean": 0.061, "standard_error": 0.003, "cells": 4}, "reuss_lower_bound_on_youngs_modulus_gpa": 24.925, "neighbours": {"Ge": {"Ge": {"number": 0.535, "median_distance_angstrom": 2.561}, "Te": {"number": 2.971, "median_distance_angstrom": 2.716}}, "Te": {"Ge": {"number": 2.241, "median_distance_angstrom": 2.716}, "Te": {"number": 0.184, "median_distance_angstrom": 2.886}}}, "spectrum": {"note": "Near and below the gap it includes the defect states that so fast a quench leaves.", "photon_energy_ev": [0.4, 0.9, 1.4, 1.9, 2.4, 2.9, 3.4], "epsilon_2": [7.615, 9.588, 13.108, 14.575, 15.292, 16.096, 16.011]}, "notes_on_the_results": {"remarks": ["3 of the 6 melts showed Bragg peaks at first, and ended amorphous only when cooled again, faster.", "2 of the 6 melts ended with crystallites or stacked layers, and are left out.", "Cell 1 gave no response to a field. Its gap in r²SCAN is under 0.25 eV, which is too narrow for a finite field.", "Cell 4 gave no response to a field. Its ε∞ was very uneven or far too large, as a level in the gap can make it, and is left out.", "HSE06's highest filled and lowest empty levels at Γ, which may be a defect's, lie 0.50, 0.72, 0.59 eV apart in the cells. It puts the six levels on each side of the gap 0.27 eV further apart, on average, than r²SCAN does.", "The cells' own indices are 4.695, 4.725, 4.793, and those cells' mean density is 5.471 g/cm³.", "These cells' mean spectrum absorbs at the index's wavelength (α is about 80,000 cm⁻¹), so that figure is the real part."]}, "run_times": ["melt and quench on a learned NEP in LAMMPS, and an anneal on PET-MAD-S 1.6, 6 runs (100 atoms): 816 to 1,167 s each on 4 vCPUs (Intel Xeon).", "r²SCAN+rVV10 relaxation in VASP, 4 runs (100 atoms): 527 to 2,730 s each on 16 vCPUs (AMD EPYC, Intel Xeon).", "r²SCAN response to a field in VASP, with no result: 60 s on 16 vCPUs (Intel Xeon).", "r²SCAN+rVV10 elastic constants in VASP, 4 runs (100 atoms): 691 to 1,778 s each on 16 vCPUs (AMD EPYC, Intel Xeon).", "HSE06 levels in VASP, 3 runs (100 atoms): 201 to 229 s each on 16 vCPUs (AMD EPYC, Intel Xeon).", "r²SCAN optical spectrum in VASP, 3 runs (100 atoms): 415 to 904 s each on 16 vCPUs (AMD EPYC).", "r²SCAN response to a field in VASP, 2 runs (100 atoms): 3,128 to 3,292 s each on 16 vCPUs (AMD EPYC).", "r²SCAN+rVV10 force constants in VASP, 2 runs (100 atoms): 483 to 620 s each on 16 vCPUs (AMD EPYC)."]}